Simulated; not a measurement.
{"formula": "Ba6Bi2SbN", "space_group": "P2_1/c", "property": "effective masses", "method": {"name": "r²SCAN+rVV10 without spin–orbit coupling or phonons, as the bare bands' conductivity masses, averaged over each edge's carriers at 300 K", "program": "The DFT code and BoltzTraP2 26.3.1", "known_error": "In our tests against HSE06 with spin–orbit coupling, r²SCAN's mean masses were 8% off for the electrons of 12 semiconductors and 13% off for the holes of nine, which were mostly too light."}, "notes": ["A carrier's mass is the harmonic mean over directions.", "The distance to the next band is the least at one k-point, among the states within 0.1 eV of the edge.", "Spin–orbit coupling on its heavy atoms can change the masses markedly.", "Spin–orbit coupling splits a degenerate valence top, and can make the holes' density-of-states mass lighter.", "Coordinates of k are in the reciprocal axes of the conventional cell.", "The remaining notes are on the crystal's structure and ground state.", "Without spin–orbit coupling, a narrow gap in r²SCAN+rVV10 of a compound of Sb, Te, Hg or Tl can be too wide as well as too narrow."], "values": {"electron_mass_mₑ": 0.23, "electron_masses_by_direction_mₑ": {"along b": 0.18, "at 7° from the normal to the bc plane": 0.22, "at 7° from c": 0.32}, "electron_density_of_states_mass_mₑ": 0.21, "effective_density_of_conduction_states_at_300_K_per_cm3": 2.5e+18, "conduction_bottom_at": "Γ", "distance_to_the_next_conduction_band_eV": 0.29, "hole_mass_mₑ": 1.4, "hole_masses_by_direction_mₑ": {"normal to the ab plane": 0.87, "along b": 1.7, "along a": 2.0}, "hole_density_of_states_mass_mₑ": 3.1, "effective_density_of_valence_states_at_300_K_per_cm3": 1.4e+20, "valence_top_at": "zone-boundary point k = (0.5, 0.5, −0.5)", "distance_to_the_next_valence_band_eV": 0.0}, "structure": {"cell": {"a": 8.05, "b": 8.669, "c": 14.184, "beta": 124.24}, "sites": [["Ba", "4e", 0.1735, 0.0397, 0.275], ["Ba", "4e", 0.2651, 0.6713, 0.0498], ["Ba", "4e", 0.3906, 0.2153, 0.0563], ["Bi", "4e", 0.2744, 0.0718, 0.7501], ["Sb", "2a", 0, 0, 0], ["N", "2d", 0.5, 0, 0.5]], "relaxed_in": "r²SCAN+rVV10", "starting_structure": "a calculated one from the Alexandria database"}, "ground_state": {"method": "r²SCAN+rVV10", "program": "dft", "energy_above_hull_meV_per_atom": 126, "magnetic_order": "none"}, "notes_on_the_results": {"notes": ["Two bands meet at the valence top, to within 5 meV."]}, "run_times": {"this_property": ["r²SCAN+rVV10 single point with band energies, 7 runs (20 atoms, 36 k-points): from 12 s (bands at 1 k-point) to 90 s (bands at 320 k-points) on 16 vCPUs, summing to 5.8 min.", "BoltzTraP2, band interpolation and Boltzmann transport (20 atoms, 8 bands, 661 irreducible k-points): 12 s on 4 vCPUs (AMD EPYC).", "Together these used 94 vCPU-minutes."]}}